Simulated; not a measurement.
{"material": "WSSe (S–W–Se from the bottom) on WSSe (Se–W–S from the bottom), parallel, at +2% biaxial strain", "series": ["WSSe (S–W–Se from the bottom) on WSSe (Se–W–S from the bottom), parallel: the biaxial strain changes"], "method": "Plane-wave PAW DFT in VASP, with static nuclei and a dipole correction, for a free-standing stack. It's relaxed in r²SCAN+rVV10 at 380 eV and 12×12 k-points, and again in each of rev-vdW-DF2, optB86b-vdW and LDA, on that method's own lattice. The lattice is the lone layer's, with the stated strain (positive is tensile). HSE06-D3(BJ) gives single points on the r²SCAN+rVV10 structures, at 350 eV and 9×9 k-points. Levels are generalised Kohn–Sham ones, on the mesh and the lines of symmetry, or for HSE06 on its mesh and at the main method's edges and valleys. Spin–orbit coupling is left out unless it's named, and starts with spin were tried in r²SCAN+rVV10. Each layer's type of structure is assumed, and it may never have been made in that form. The whole upper layer is shifted along the cell's long diagonal, and at each shift only its mean place in the plane is held. Each stacking keeps its symmetry, which in the hollows is threefold. Barriers and stresses are read from a Fourier series through those energies and slopes. Real bilayers switch by moving their walls, so the barrier gives no coercive field. The FFT grids are set by hand, so that compared runs share them, and VASP warns wherever one is under its accurate size.", "definitions": "In the eclipsed stacking the facing anions lie over each other, and the hollow ones are a third and two thirds of the cell's long diagonal from it. A stacking's letters are its planes' sites from the bottom, with capitals for the anions and a space between layers. Two layers are parallel if the sites run the same way from the first plane of each to its second. The binding energy is against the layers alone on the same lattice, per area of one interface, and a spacing is between the facing planes of atoms. The potential's step is the electrostatic potential in the vacuum above less that below, and so is positive where the dipole points up. An electron's vacuum level is that much higher below than above. The polarisation is the dipole per area, which is ε₀ times the step. The moved electrons are those that cross the middle of a gap as the layers are put together.", "known_errors": ["Against measurements, r²SCAN+rVV10's mean absolute error, as a share of their mean, is 16% for the steps of BN's and four dichalcogenides' parallel stacks of 2 to 6 layers (chiefly Wang et al., arXiv:2108.07659, and Cao et al., arXiv:2407.20303; 14 values, mostly too low; 18% in changes between like cases, with 13 of 16 the right way; mark met); 2.8% for a BN bilayer's steps up to 1.7 GPa (arXiv:2609.30491; 5 values, mostly too high; 13% in changes between like cases, with 10 of 10 the right way; mark met); 6% for the splittings at K between the layers of WSe₂ (2 values; 36% in changes between like cases, with 1 of 1 the right way; mark met); 7% for bilayers' shear modes (10 values, mostly too low; 29% in changes between like cases, with 4 of 4 the right way; mark met); 6% for their breathing modes (7 values, mostly too low; 48% in changes between like cases, with 5 of 5 the right way; mark met); 51% for a shear wall's width in WS₂ (Weston et al., arXiv:1911.12664, who don't define it; 1 value, too high; mark missed); 0.3% for hexagonal layers' lattice constants, against their bulk crystals' (11 values, mostly too high; 2.2% in changes between like cases, with 53 of 53 the right way; mark met); 1.6% for the distances between layers' middles, against their bulk crystals' (13 values, mostly too high; 3.4% in changes between like cases, with 67 of 67 the right way; mark met). The marks are our own, and were set beforehand.", "Barriers and binding energies weren't checked against measurements. In an early sample of these bilayers, the bridge's energy differs from the RPA's by 6% (40 cases, and 30% at worst) in r²SCAN+rVV10, and by 77% (40 cases, mostly above, and 124% at worst) in HSE06-D3(BJ). Neither the RPA nor HSE06-D3(BJ) has its own spacings, on which that energy depends steeply.", "The LDA has no long-range dispersion. Its binding energies in an early sample of bilayers differ from r²SCAN+rVV10's by 34% (144 cases, mostly below, and 50% at worst).", "In an early sample, Quantum ESPRESSO differs from VASP by 7% (47 cases, mostly below, and at worst −9.9 against +1.9 mV) in the step, and 11% (56 cases, mostly below, and 18% at worst) in the bridge's energy. Each such percentage is the sum of the differences' sizes over the sum of the values'. A later case can differ by more than the sample's worst.", "A Janus layer's own step differs between the codes through Quantum ESPRESSO's potentials, which were made for PBE. In one MoSSe layer its step is 11% under VASP's with PseudoDojo's and 5% over with SG15's, while harder potentials move VASP's by under 2%.", "Band edges and gaps weren't checked against measurements. These methods' gaps, HSE06's included, are usually under a free layer's quasiparticle gap."], "layers_from_the_bottom": [{"layer": "WSSe (Se–W–S from the bottom)", "structure": "trigonal prismatic (H)", "r²SCAN+rVV10": {"own_lattice_constant_A": 3.237, "strain_percent": 2.0, "size_of_its_own_step_V": 0.696}}, {"layer": "WSSe (S–W–Se from the bottom)", "structure": "trigonal prismatic (H)", "r²SCAN+rVV10": {"own_lattice_constant_A": 3.237, "strain_percent": 2.0, "size_of_its_own_step_V": 0.696}}], "symmetry": "The two hollow stackings are each other's mirror images, with the same energy and opposite dipoles. So only the first is listed, and the bridge and the eclipsed stacking have no vertical dipole.", "lattice_constant_A": {"r²SCAN+rVV10": 3.301, "rev-vdW-DF2": 3.298, "optB86b-vdW": 3.296, "LDA": 3.255}, "binding_energy_in_the_lower_hollow_meV_per_A2": {"r²SCAN+rVV10": 21.13, "LDA": 12.87}, "stackings": {"first hollow": {"sites": "AbA BcB", "spacing_A": {"r²SCAN+rVV10": 3.069, "rev-vdW-DF2": 2.983, "optB86b-vdW": 3.003, "LDA": 2.86}, "potential's_step_mV": {"r²SCAN+rVV10": -69.2, "rev-vdW-DF2": -78.5, "optB86b-vdW": -74.1, "LDA": -103.0, "HSE06-D3(BJ)": -62.5}, "upward_force_left_on_the_upper_layer_eV_per_A_per_cell": {"HSE06-D3(BJ)": -0.136}, "electrons_moved_up_1e12_per_cm2": {"r²SCAN+rVV10": [2.21]}, "rise_of_the_mean_potential_at_the_atoms_between_the_layers_mV": {"r²SCAN+rVV10": -68.9, "rev-vdW-DF2": -78.3, "rev-vdW-DF2 with spin–orbit coupling": -77.8, "optB86b-vdW": -73.6, "LDA": -102.6, "HSE06": -62.4}, "shear_mode_of_rigid_layers_per_cm": {"r²SCAN+rVV10": 16.0, "rev-vdW-DF2": 16.9, "optB86b-vdW": 16.4, "LDA": 18.7}, "breathing_mode_of_rigid_layers_per_cm": {"r²SCAN+rVV10": 27.5, "rev-vdW-DF2": 28.5, "optB86b-vdW": 27.8, "LDA": 29.3}, "gap_eV": {"r²SCAN+rVV10": 0.801, "rev-vdW-DF2": 0.755, "rev-vdW-DF2 with spin–orbit coupling": 0.702, "optB86b-vdW": 0.787, "LDA": 0.696, "HSE06": 1.165}, "valence_and_conduction_edges_against_the_vacuum_above_eV": {"r²SCAN+rVV10": [-4.692, -3.891], "rev-vdW-DF2": [-4.695, -3.939], "rev-vdW-DF2 with spin–orbit coupling": [-4.685, -3.983], "optB86b-vdW": [-4.662, -3.875], "LDA": [-4.62, -3.924], "HSE06": [-4.873, -3.709]}, "their_places": {"r²SCAN+rVV10": ["Γ, with 46% and 54% on the layers from the bottom", "K, with 100% and 0% on the layers from the bottom"], "rev-vdW-DF2 with spin–orbit coupling": ["Γ, with 46% and 54% on the layers from the bottom", "K, with 99% and 1% on the layers from the bottom"], "HSE06": ["Γ, with 47% and 53% on the layers from the bottom", "K, with 100% and 0% on the layers from the bottom"]}, "splitting_of_the_top_two_filled_levels_at_K_meV": {"r²SCAN+rVV10": 74.0, "rev-vdW-DF2": 84.0, "rev-vdW-DF2 with spin–orbit coupling": 84.0, "optB86b-vdW": 79.0, "LDA": 112.0, "HSE06": 67.0}}, "bridge": {"sites": "midway between the hollows", "energy_over_the_first_hollow_meV_per_cell": {"r²SCAN+rVV10": 16.33, "LDA": 20.41, "HSE06-D3(BJ)": 29.01}, "spacing_A": {"r²SCAN+rVV10": 3.183, "LDA": 3.001}, "upward_force_left_on_the_upper_layer_eV_per_A_per_cell": {"HSE06-D3(BJ)": -0.129}}, "eclipsed": {"sites": "AbA AbA", "energy_over_the_first_hollow_meV_per_cell": {"r²SCAN+rVV10": 76.48, "optB86b-vdW": 77.72, "LDA": 75.9, "HSE06-D3(BJ)": 137.35}, "spacing_A": {"r²SCAN+rVV10": 3.713, "rev-vdW-DF2": 3.63, "optB86b-vdW": 3.635, "LDA": 3.647}, "upward_force_left_on_the_upper_layer_eV_per_A_per_cell": {"HSE06-D3(BJ)": -0.105}}}, "sliding_between_the_hollows": {"change_in_the_step_from_the_first_to_the_second_mV": {"r²SCAN+rVV10": 138.4, "rev-vdW-DF2": 157.0, "optB86b-vdW": 148.3, "LDA": 206.0, "HSE06-D3(BJ)": 125.0}, "half_the_change_in_polarisation_pC_per_m": {"r²SCAN+rVV10": 0.613, "rev-vdW-DF2": 0.695, "optB86b-vdW": 0.656, "LDA": 0.912, "HSE06-D3(BJ)": 0.553}, "methods_agree_on_that_change's_sign": "yes", "barrier_from_the_lower_hollow_meV_per_cell": {"r²SCAN+rVV10": 16.33, "LDA": 20.41}, "barrier_from_the_lower_hollow_meV_per_A2": {"r²SCAN+rVV10": 1.73, "LDA": 2.225}, "largest_shear_stress_out_of_the_lower_hollow_MPa": {"r²SCAN+rVV10": 460.0, "optB86b-vdW": 484.0, "LDA": 607.0}}, "lone_wall_between_opposite_domains": {"model": "These are worked out from each method's sliding curve and the layer's stiffness, by the continuum Frenkel–Kontorova model of two flat sheets that share the strain, and not from a cell with a wall in it. A shear wall runs along the slip, and a tensile one across it. The width is the slip over its steepest gradient.", "layer's_C11_and_C12_N_per_m": {"r²SCAN+rVV10": [125.6, 26.7], "rev-vdW-DF2": [117.9, 23.3], "optB86b-vdW": [118.7, 23.5], "LDA": [125.3, 24.4]}, "shear_wall's_energy_eV_per_nm": {"r²SCAN+rVV10": 0.932, "rev-vdW-DF2": 0.957, "optB86b-vdW": 0.937, "LDA": 1.061}, "shear_wall's_width_nm": {"r²SCAN+rVV10": 4.03, "rev-vdW-DF2": 3.75, "optB86b-vdW": 3.85, "LDA": 3.53}, "tensile_wall's_energy_eV_per_nm": {"r²SCAN+rVV10": 1.485, "rev-vdW-DF2": 1.512, "optB86b-vdW": 1.48, "LDA": 1.673}, "tensile_wall's_width_nm": {"r²SCAN+rVV10": 6.42, "rev-vdW-DF2": 5.92, "optB86b-vdW": 6.08, "LDA": 5.57}}, "r²SCAN+rVV10_along_the_long_diagonal": {"shift_from_the_eclipsed_stacking_A": [0.0, 0.953, 1.906, 2.383, 2.859], "energy_meV_per_cell": [76.48, 49.03, 0.0, 9.36, 16.33], "spacing_A": [3.713, 3.441, 3.069, 3.127, 3.183], "potential's_step_mV": [0.0, -11.4, -69.2, -44.7, 0.0]}, "r²SCAN+rVV10_structure_in_the_first_hollow": {"cell_A": [[2.8591, -1.6507, 0.0], [2.8591, 1.6507, 0.0], [0.0, 0.0, 24.0]], "fractional_positions": {"Se": "0.0000 0.0000 0.3033; 0.3333 0.3333 0.6967", "W": "0.3333 0.3333 0.3732; 0.6667 0.6667 0.6268", "S": "0.0000 0.0000 0.4361; 0.3333 0.3333 0.5639"}}, "run_times": ["r²SCAN+rVV10 relaxation in VASP, 8 runs (3 to 6 atoms): 49 to 396 s each on 8 vCPUs (AMD EPYC, Intel Xeon).", "r²SCAN+rVV10 relaxation in VASP, 4 runs (6 atoms): 284 to 323 s each on 16 vCPUs (AMD EPYC).", "r²SCAN+rVV10 single point and bands in VASP (6 atoms): 204 s on 16 vCPUs (AMD EPYC).", "r²SCAN+rVV10 single points in VASP (6 atoms): 525 s on 8 vCPUs (AMD EPYC).", "rev-vdW-DF2 relaxation in VASP, 10 runs (3 to 6 atoms): 59 to 249 s each on 8 vCPUs (AMD EPYC, Intel Xeon).", "rev-vdW-DF2 single point and bands in VASP (6 atoms): 92 s on 8 vCPUs (AMD EPYC).", "rev-vdW-DF2 single point and bands with spin–orbit coupling in VASP (6 atoms): 337 s on 16 vCPUs (Intel Xeon).", "rev-vdW-DF2 single points in VASP (6 atoms): 283 s on 8 vCPUs (AMD EPYC).", "optB86b-vdW relaxation in VASP, 10 runs (3 to 6 atoms): 40 to 169 s each on 8 vCPUs (AMD EPYC, Intel Xeon).", "optB86b-vdW single point and bands in VASP (6 atoms): 62 s on 8 vCPUs (AMD EPYC).", "optB86b-vdW single points in VASP (6 atoms): 230 s on 8 vCPUs (Intel Xeon).", "LDA relaxation in VASP, 10 runs (3 to 6 atoms): 27 to 303 s each on 8 vCPUs (AMD EPYC, Intel Xeon).", "LDA single point and bands in VASP (6 atoms): 99 s on 8 vCPUs (AMD EPYC).", "LDA single points in VASP (6 atoms): 152 s on 8 vCPUs (AMD EPYC).", "HSE06-D3(BJ) single point in VASP, 3 runs (6 atoms): 423 to 1,080 s each on 32 vCPUs (AMD EPYC).", "r²SCAN+rVV10 single points with spin in VASP (6 atoms): 532 s on 8 vCPUs (AMD EPYC).", "r²SCAN+rVV10 single points of the layers, together and alone, in VASP (6 atoms): 198 s on 8 vCPUs (Intel Xeon)."]}